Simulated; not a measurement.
{"formula": "Rb2NpBr4F2", "space_group": "C2/m", "property": "Mössbauer parameters", "of": {"nucleus": "237Np"}, "method": {"name": "r²SCAN", "program": "dft", "known_error": "In our tests its isomer shifts missed 6 measured ones by 6 mm/s on average, of a range of 92."}, "notes": ["The parameters are for atoms at rest. They are calculated with harder PAW data than usual. Velocities are for the γ ray of 59.54 keV. They are calculated without the U, on the structure and in the magnetic order that r²SCAN+U gave. The coupling is eQVzz, for the ground level's tabulated quadrupole moment Q of +3886 mb (Stone, IAEA, INDC(NDS)-0833, 2021).", "The isomer shift is against NpAl₂, from the density at the nucleus by a straight line that is fitted to the measured shifts of 6 sites. So few sites, of which only one is in a metal, make the known error itself unsure. The one of Np(VI) was missed by 16 mm/s when it was left out of the fit. We haven't compared this nucleus's calculated couplings with measured ones.", "Spin–orbit coupling is left out, which can move the gradients at and beside Np. In our tests it moved some heavy elements' by next to nothing, and Bi's in Bi₂Se₃ by over half.", "The gradients are those of the magnetic state, whose order, uneven filling of the orbitals or slight distortion can give a site a gradient or an asymmetry that the structure's symmetry forbids.", "The remaining notes are on the crystal's structure and ground state.", "The ground state's moments on neptunium are the spins alone, without the orbital moments that spin–orbit coupling brings. The real moments on neptunium, and their order, may be quite different, or they may vanish.", "r²SCAN+U can choose the wrong magnetic order, or give one to a crystal that really has none."], "caution": "The crystal's structure or ground state is in some doubt; see the notes after the results.", "structure": {"cell": {"a": 12.059, "b": 7.988, "c": 5.932, "beta": 101.83}, "sites": [["Rb", "4i", 0.3294, 0, 0.6722], ["Np", "2a", 0, 0, 0], ["Br", "8j", 0.1044, 0.2565, 0.7934], ["F", "4i", 0.1388, 0, 0.2771]], "relaxed_in": "r²SCAN+U (U = 1 eV on Np)", "starting_structure": "a calculated one from the Alexandria database"}, "values": {"sites": {"Np": {"isomer_shift_mm_per_s": -5, "quadrupole_coupling_mm_per_s": null}}}, "ground_state": {"method": "r²SCAN+U", "program": "dft", "energy_above_hull_meV_per_atom": 33, "magnetic_order": "ferromagnetic", "kind_of_order_is_decided_in_this_method": false}, "notes_on_the_results": {"notes": ["At Np the calculation gives a quadrupole coupling eQVzz of −92.21 mm/s, from Vzz = −47.1 towards a neighbouring F and η = 0.15, with Vzz in 10²¹ V/m².", "No quadrupole coupling is given as a value, since the f shell may be partly filled, and this calculation can't be relied on for which of its orbitals are filled.", "No hyperfine field is given, since at Np it usually comes mostly from the 5f electrons' orbital moment, which needs spin–orbit coupling.", "The remaining notes are on the crystal's structure and ground state.", "The magnetic order is undecided, since the lowest states are too close to rank with confidence.", "The gap depends on the order: in r²SCAN+U and on the same k-points, another state, with opposed spins and no net moment, has a gap that is 0.19 eV wider.", "The electrons with a U may settle in several states, and this is the lowest that a search found in this cell."]}, "run_times": {"this_property": ["r²SCAN single point (9 atoms, 36 k-points, spin-polarised): 37 s on 4 vCPUs (Intel Xeon).", "r²SCAN single point (9 atoms, 147 k-points, spin-polarised): 41 s on 16 vCPUs (Intel Xeon).", "r²SCAN single point with electric field gradients (9 atoms, 147 k-points, spin-polarised, 800 eV cutoff): 24 s on 16 vCPUs (AMD EPYC).", "Together these used 20 vCPU-minutes."]}}